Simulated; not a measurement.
{"formula": "Ir3Te4Se2", "space_group": "C2/m", "property": "Mössbauer parameters", "of": {"nucleus": "193Ir"}, "method": {"name": "r²SCAN", "program": "dft", "known_error": "These runs use's own PAW data, which differ from the ground state's."}, "notes": ["Spin–orbit coupling is left out, which can move the gradients at and beside Ir and Te. In our tests it moved some heavy elements' by next to nothing, and Bi's in Bi₂Se₃ by over half."], "structure": {"cell": {"a": 19.572, "b": 3.942, "c": 5.279, "beta": 92.43}, "sites": [["Ir", "2a", 0, 0, 0], ["Ir", "4i", 0.341, 0, 0.5138], ["Te", "4i", 0.2201, 0, 0.7408], ["Te", "4i", 0.4547, 0, 0.2789], ["Se", "4i", 0.1191, 0, 0.2138]], "relaxed_in": "r²SCAN", "starting_structure": "a calculated one, made by putting other elements into a structure from the Materials Project or the Crystallography Open Database and relaxing it with the learned potential PET-OMat"}, "values": {"sites": {"Ir1": {"isomer_shift_mm_per_s": -0.69, "quadrupole_splitting_mm_per_s": 1.31, "Vzz_1e21_V_per_m2": 7.75, "asymmetry": 0.79, "Vzz_axis": "at 72° to its shortest bond (to Se)"}, "Ir2": {"isomer_shift_mm_per_s": -0.66, "quadrupole_splitting_mm_per_s": -1.4, "Vzz_1e21_V_per_m2": -8.67, "asymmetry": 0.55, "Vzz_axis": "along b"}}, "mean_isomer_shift_mm_per_s": -0.67}, "ground_state": {"method": "r²SCAN", "program": "dft", "energy_above_hull_meV_per_atom": 0, "magnetic_order": "none"}, "notes_on_the_results": {"notes": ["The parameters are for atoms at rest. Velocities are for the γ ray of 73 keV. The splitting has the sign of eQVzz, for the ground level's tabulated quadrupole moment Q of +751 mb (Stone, IAEA, INDC(NDS)-0833, 2021). A site's number counts its element's sites in the structure's order.", "By Löwdin's projections in the DFT code, Ir1's d orbitals hold 8.07 electrons, and dxy + dx²−y² − (dxz + dyz)/2 − dz² is 0.00, with z along the axis of Vzz; Ir2's d orbitals hold 8.09 electrons, and dxy + dx²−y² − (dxz + dyz)/2 − dz² is +0.03, with z along the axis of Vzz. These counts move charge from anions to cations, so they compare only between sites with like neighbours, and to about 0.03 electron. A positive imbalance makes Vzz more positive, but uneven p orbitals, which aren't counted, often outweigh it.", "The isomer shift is against Ir metal, from the density at the nucleus by a straight line that is fitted to the measured shifts of 7 sites. So few sites make the known error itself unsure, and five of them are complex ions, which we calculated in salts of our own choice."]}, "run_times": {"this_property": ["r²SCAN single point with electric field gradients (9 atoms, 1,980 k-points): 25 s on 16 vCPUs (AMD EPYC).", "r²SCAN single point with electric field gradients on a coarser k-mesh as a check (9 atoms, 960 k-points): 2.8 min on 4 vCPUs (Intel Xeon).", "r²SCAN single point (9 atoms, 450 k-points): 15 s on 16 vCPUs (AMD EPYC).", "Together these used 22 vCPU-minutes."]}}